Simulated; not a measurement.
{"formula": "Cr3Rh4Ge", "space_group": "I4/mmm", "property": "magnetic ground state among collinear orders", "method": {"name": "r²SCAN", "program": "dft", "known_error": "On metals of V to Ni other than oxides and halides in our tests, it told rightly whether a magnet has a net moment or is an antiferromagnet in 82 of 96, made strong magnets' net moments 14% too large on average, and gave moments to 13 of 22 that have no magnetic order. Its competing phases and elements may have used any of our builds. Put on one zero, their energies agreed within 0.13 meV per atom in nine of ten, but about one magnetic run in fifty ended in another state."}, "notes": ["The moments are spins alone, and a site's is that within a sphere whose radius is about 0.4 of its atom's shortest bond.", "A label such as Cr1 counts that element's sites, in the structure's order.", "r²SCAN puts the magnetic metals Cr, Fe and Co too low in energy beside many of their compounds, so one that has been made can seem unstable, most of all where that element is among its competing phases.", "Plain r²SCAN's moments in the antiferromagnetic metals that we tested were about right where the measured ones are large, but 1 to 2 μB too high where those are about 2 μB or less. Plain r²SCAN also gives moments, small or large, to many metals that have no magnetic order.", "r²SCAN's large moments on Cr made several metals' volumes over 5% too large in our tests."], "caution": "Some of these results are doubtful; see the notes after them.", "values": {"magnetic_order": "antiferromagnetic", "kind_of_order_is_decided_in_this_method": true, "net_moment_μB_per_formula_unit": 0.0, "site_moments_μB": {"Cr1": [2.93, -2.93], "Cr2": [2.85, -2.85], "Ge": [0.06, -0.06]}, "list_of_orders": [{"order": "the ground state's order (spins opposed in all of the Cr2–Cr2 pairs at 2.77 Å and none of the Cr1–Cr2 pairs at 3.57 Å)", "energy_meV_per_magnetic_atom": -269}, {"order": "spins opposed in all of the Cr2–Cr2 pairs at 2.77 Å and half of the Cr1–Cr2 pairs at 3.57 Å", "energy_meV_per_magnetic_atom": -199}, {"order": "spins opposed in all of the Cr2–Cr2 pairs at 2.77 Å and all of the Cr1–Cr2 pairs at 3.57 Å", "energy_meV_per_magnetic_atom": -120}, {"order": "parallel spins", "energy_meV_per_magnetic_atom": 0}]}, "structure": {"cell": {"a": 3.917, "c": 14.227}, "sites": [["Cr", "2a", 0, 0, 0], ["Cr", "4e", 0, 0, 0.2512], ["Rh", "8g", 0, 0.5, 0.1218], ["Ge", "2b", 0, 0, 0.5]], "relaxed_in": "r²SCAN", "starting_structure": "a calculated one from the Alexandria database"}, "ground_state": {"method": "r²SCAN", "program": "dft", "energy_above_hull_meV_per_atom": 7}, "notes_on_the_results": {"notes": ["By their coarse meshes of k-points, the list's energies can be several meV off.", "Spins are opposed in all of the Cr2–Cr2 pairs at 2.77 Å and in none of the Cr1–Cr2 pairs at 3.57 Å. The spins form alternating (100) layers, 2.0 Å apart.", "This is the lowest state found from 15 collinear starts. The list's distances and energies, per Cr, are from rougher runs with fewer k-points, on one structure close to the final one. With the two compared states relaxed and with the full k-points, this state lies 240 meV per Cr below parallel spins. The list leaves out further states, from −48 up."]}}